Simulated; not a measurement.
{"formula": "Hf2ZnIn", "space_group": "P4/mmm", "property": "orbital make-up of the electronic states", "method": {"name": "r²SCAN, with Löwdin's projections of the states", "program": "our DFT code", "known_error": "In our tests on 61 crystals, our DFT code and VASP agreed within 0.05 eV on a centre and 1 point on a share nine times in ten, but another choice of orbitals often changes a share by 10 to 60% of itself, and typically moves a centre by 0.1 eV, or by 0.3 for an early metal's d and 0.7 for a metal's p."}, "notes": ["Our DFT code projects the states on free atoms' orbitals, made orthogonal by Löwdin's method, and our own script averages over energy, so counts and shares are approximate.", "A shell's centre is the mean energy of the middle 80% of its filled states, over all its element's atoms, and its marks are the means around their 10% and 90% points. Its count includes its share of the bonds, so a formally empty shell has one too.", "In our tests against measurement (in arXiv:1505.05245 and arXiv:2007.11150), r²SCAN put the d states of Zn and Cd 1.6 to 3.2 eV too high.", "Energies are from the Fermi level, and states are counted down to −17 eV. A shell may have gaps between its marks, so its centre is a mean and needn't be a level. Weight in a distant band can pull a mark far out, and the centre too.", "Densities of states are of both spins, and are converged to about 5%, except beside narrow peaks and in dips. Those at the Fermi level are averaged over about 0.1 eV, so beside a steep edge they take in its tail.", "The rest of the states lies in shells that aren't named, such as most elements' outer s, or in no orbital, as between the atoms. Most metals' empty p shells aren't projected on, so their neighbours' counts and shares take in part of that weight.", "These states are calculated without spin–orbit coupling, which would split Hf 5d and In 5p."], "structure": {"cell": {"a": 3.052, "c": 8.378}, "sites": [["Hf", "2g", 0, 0, 0.2266], ["Zn", "1c", 0.5, 0.5, 0], ["In", "1d", 0.5, 0.5, 0.5]], "relaxed_in": "r²SCAN", "starting_structure": "a calculated one from the Alexandria database"}, "values": {"filled_shells": {"Hf 5d": {"electrons_per_atom": 3.3, "centre_eV": -1.79, "lower_mark_eV": -5.3, "upper_mark_eV": -0.3}, "Zn 3d": {"electrons_per_atom": 9.9, "centre_eV": -7.27, "lower_mark_eV": -7.5, "upper_mark_eV": -7.1}, "In 5s": {"electrons_per_atom": 1.0, "centre_eV": -6.34, "lower_mark_eV": -9.0, "upper_mark_eV": -2.8}, "In 5p": {"electrons_per_atom": 2.3, "centre_eV": -3.17, "lower_mark_eV": -7.2, "upper_mark_eV": -0.8}}, "states_at_the_fermi_level_per_eV_per_atom": 0.79, "mean_states_per_eV_per_atom_in_ranges_from_the_fermi_level": {"−1.5 to 0 eV": 0.75, "−0.3 to 0 eV": 0.82, "0 to 0.3 eV": 0.71, "0 to 1.5 eV": 0.47}, "shares_at_the_fermi_level_percent": {"Hf 5d": 83, "In 5p": 7, "Zn 3d": 1, "the rest": 9}, "states_at_the_fermi_level_per_eV_per_atom_of_its_element": {"Hf 5d": 1.32, "Zn 3d": 0.03, "In 5s": 0.012, "In 5p": 0.21}}, "ground_state": {"method": "r²SCAN", "program": "our DFT code", "energy_above_hull_meV_per_atom": 51, "magnetic_order": "none"}, "notes_on_the_results": {"notes": ["Within 1.5 eV of the Fermi level the density of states, per eV and atom and averaged over about 0.1 eV, is highest (0.87) at −0.25 eV. It stays above half of that from −2.78 to +0.53 eV, which reaches beyond those 1.5 eV. Within 1.5 eV of the Fermi level it is lowest (0.33) at +1.20 eV."]}, "run_times": {"this_property": ["Our DFT code, r²SCAN single point with density of states (4 atoms, 720 k-points, 3,528-point k-mesh for the density of states): 26 s on 4 vCPUs (AMD EPYC)."]}}